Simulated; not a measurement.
{"formula": "Bi12GeO20", "space_group": "I23", "property": "point defect", "of": {"defect": "N on O's site", "site": ["O", "8c", 0.3049, 0.3049, 0.3049]}, "method": {"name": "r²SCAN supercell at one k-point, searched from several starting structures in PBEsol, corrected for its size, and set against HSE06's band edges", "program": "VASP 6.6.1, with our DFT code for the band edges and the permittivity, and pydefect 0.10.1 for the correction", "known_error": "Twenty-four acceptors' levels were 0.26 eV from measured ones on average, and mostly too deep; formation energies were 0.5 eV off for Schottky and Frenkel pairs, nearly all in halides, and a like calculation of neutral oxygen vacancies was 0.8 eV off."}, "notes": ["Charges from +3 to −1 were calculated, in a supercell of 66 atoms whose images lie 10.2 Å apart. There, at one mean-value k-point, away from Γ, VASP relaxed 17 defect structures with PBEsol, and then, with r²SCAN, the best at each charge that the defect held. A relaxation stops, often at its first step in the second functional, once it is predicted to gain under 4 meV more in the first or 8 meV in the second, and that gain is counted. One that runs out of steps may have up to 50 meV left. The size correction (after Kumagai and Oba) uses a static permittivity of 37. Of three sites it is on the one that is lowest at a charge of −1, by 0.06 and 0.08 eV in PBEsol. Its other charges were started only there, and on another site its levels may differ.", "No charge more positive than +3 was calculated, though it may reach one, so a level may be missing, and the formation energy too high. Only the nearest neighbours are listed, so longer bonds may be left out. In such a compound of Bi, HSE06's gap may be too wide as well as too narrow, and the levels' depths err with it. The edges' error also passes into the formation energies of charged states, and of those with a shallow or localised carrier.", "The remaining notes are on the crystal's structure and ground state.", "With spin–orbit coupling a gap in r²SCAN is usually too narrow, so it needn't be nearer the real one than the gap without."], "caution": "The crystal's structure or ground state is in some doubt; see the notes after the results.", "values": {"host_band_gap_eV": 3.62, "stable_charges": [3, -1], "further_charges_may_be_stable": true, "transition_levels": [{"charges": "+3/-1", "above_valence_band_eV": 1.25, "below_conduction_band_eV": 2.37}], "formation_energy_with_fermi_level_at_valence_band_top_eV": {"+3": -0.43, "+2": 0.83, "+1": 2.67, "0": 3.51, "-1": 4.57}, "formation_energy_with_fermi_level_in_mid_gap_eV": 2.75, "growth_for_these_energies": {"favours_the_defect": "most", "chemical_potentials_from_elements_at_0_K_eV": {"N": -1.03, "O": -2.18}, "in_equilibrium_with": ["elemental Bi", "N₂ gas at 1000 K and 1 bar", "solid Bi₄Ge₃O₁₂ from the Materials Project"]}, "capture_of_a_carrier": {"charge_before": 0, "captures": "electron", "zero_phonon_line_eV": 2.57, "relaxation_energy_eV": 1.02, "mean_phonon_energy_meV": 33, "huang_rhys_factor": 31.2, "classical_barrier_to_nonradiative_capture_eV": 0.58, "emission_peak_if_radiative_eV": 1.54, "emission_width_at_300_K_eV": 0.58}}, "structure": {"cell": {"a": 10.191}, "sites": [["Bi", "24f", 0.0165, 0.1762, 0.6813], ["Ge", "2a", 0, 0, 0], ["O", "8c", 0.1004, 0.1004, 0.1004], ["O", "8c", 0.3049, 0.3049, 0.3049], ["O", "24f", 0.0127, 0.3663, 0.2514]], "relaxed_in": "r²SCAN", "starting_structure": "a measured one from the Crystallography Open Database"}, "ground_state": {"method": "r²SCAN", "program": "our DFT code", "energy_above_hull_meV_per_atom": 0, "magnetic_order": "none"}, "notes_on_the_results": {"notes": ["Aligned by the mean electrostatic potential, HSE06's valence-band top lies 0.51 eV below r²SCAN's, and its conduction-band bottom 0.20 eV above r²SCAN's, whose gap is 2.91 eV with the supercell's settings. These values leave out spin–orbit coupling, which narrows the ground state's gap by 0.32 eV. Unless it is said below, a deep level stays put while those edges move, so its depth changes by that edge's shift.", "The level (+3/−1) takes more than one electron at once (negative U), and there the charge +2 lies 0.01 eV higher, +1 lies 0.60 eV higher and 0 lies 0.19 eV higher.", "At a charge of −1, it has 3 Bi at 2.18 Å, where O had 3 Bi at 2.22 Å. At a charge of +3, it has 1 O at 1.25 Å and 1 Bi at 2.28 Å, where O had 3 Bi at 2.22 Å (of which 2 Bi are now 2.81 to 3.93 Å away), and lies 1.6 Å off the site, and one Bi atom has moved 1.0 Å away from the defect's site.", "At a charge of +1 it or the atoms near it can rearrange, but the best such structure that was found misses being stable by 0.60 eV where it comes nearest: it has 1 O at 1.52 Å and 2 Bi at 2.23 to 2.33 Å, where O had 3 Bi at 2.22 Å (of which 1 Bi is now 3.99 Å away), and lies 1.5 Å off the site.", "At a charge of 0 the defect can capture an electron from the conduction-band bottom, which frees 2.57 eV. The atoms then move, by 4.8 amu^½ Å in mass-weighted distance, and give 1.02 eV to phonons, so the emission peaks at 1.54 eV. Of that relaxation, 0.30 eV is the correction for the cell's size, mostly for the ions' polarisation beyond it. The motion and its forces are only those within the cell. By the forces that set off that motion, the phonons' mean energy is 33 meV, and so the Huang–Rhys factor is 31. That makes the band 0.43 eV wide at half its height in the cold, and 0.58 eV at 300 K. The two states' parabolas cross 0.58 eV up, which is the classical barrier to capture without light. Any error in HSE06's gap passes into these energies. This capture is at the level (0/−1), 1.06 eV above the valence-band top and 2.57 eV below the conduction-band bottom. That isn't among the levels above, since the state at a charge of 0 misses being stable by 0.19 eV where it comes nearest. In that state, with one unpaired electron and 75% of the atoms' spin on one N, it has 3 Bi at 2.29 Å, where O had 3 Bi at 2.22 Å. Stiff modes rule the phonons' mean energy, so the Huang–Rhys factor is a lower bound. In our tests in GaN, this method's emission peaks were 0.15 to 0.9 eV too low.", "N₂ and O₂ are taken as no richer than at 1000 K and 1 bar, and all else is at 0 K. With the Fermi level less than 0.14 eV above the valence-band top its energy is below zero, so it would form until it had pushed the Fermi level back.", "The remaining notes are on the crystal's structure and ground state.", "The ground state's band edges weren't searched for again with spin–orbit coupling, so its gap with that may be too wide.", "Without spin–orbit coupling, a wide gap in r²SCAN of an oxide of Bi is typically within about 10% of the measured edge of absorption."]}, "run_times": {"this_property": ["Our DFT code, r²SCAN single point (33 atoms, 5×5×5 k-mesh): 55 s on 4 vCPUs (Intel Xeon 6975P-C).", "Our DFT code, HSE06 single point with band energies (33 atoms, 3×3×3 k-mesh, bands at 2 k-points): 2.7 min on 16 vCPUs (Intel Xeon).", "Our DFT code, r²SCAN single point with band energies (33 atoms, 32 k-points, bands at 4 k-points): 27 s on 4 vCPUs (AMD EPYC).", "Our DFT code, r²SCAN DFPT Γ-point phonons, permittivity and Born charges with their ground state (33 atoms, 3×3×3 k-mesh, further k-points of its own for the field's response): 2.0 min on 16 vCPUs (AMD EPYC).", "pydefect, finite-size charge corrections, 20 runs: 2 to 3 s each on 4 vCPUs (AMD EPYC), summing to 49 s.", "Its runs, timed or not, include those on the perfect crystal, and any on an element, but not those behind its hull of competing phases."]}}